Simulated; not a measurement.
{"formula": "SrCu8Zn4", "space_group": "I4/mmm", "property": "relaxed structure and formation energy", "method": {"name": "r²SCAN", "program": "dft", "known_error": "On alloys and other crystals with few anions or none in our tests, it missed measured formation enthalpies by 0.05 eV per atom and volumes by 1.5% on average. Its competing phases and elements may have used any of our builds. Put on one zero, their energies agreed within 0.13 meV per atom in nine of ten, but about one magnetic run in fifty ended in another state."}, "notes": ["The hull is built from a list of measured and predicted phases of these elements, in the same method. Most of those were relaxed by a learned potential and then loosely by DFT, which in a few left the potential's cell as it was.", "In our tests the cohesive energies of 22 transition metals missed by 0.4 eV per atom on average, and a compound carries its elements' errors in proportion.", "The states at the Fermi level are averaged over about 0.1 eV.", "A label such as Cu1 counts that element's sites, in the structure's order.", "The formation energy is relative to fcc Sr (ferromagnetic in r²SCAN, unlike the real metal; the moments lower that metal by about 8 meV per Sr atom), fcc Cu and hcp Zn.", "Our list of phases has no other structure of this formula, so none was compared."], "structure": {"cell": {"a": 8.708, "c": 4.868}, "sites": [["Sr", "2a", 0, 0, 0], ["Cu", "8i", 0.3585, 0, 0], ["Cu", "8j", 0.2576, 0.5, 0], ["Zn", "8f", 0.25, 0.25, 0.25]], "relaxed_in": "r²SCAN", "before_relaxation": {"source": "a guess, made by putting other elements into a known structure and scaling its cell", "space_group": "I4/mmm", "cell": {"a": 8.645, "c": 5.071}, "sites": [["Sr", "2a", 0, 0, 0], ["Cu", "8i", 0.3397, 0, 0], ["Cu", "8j", 0.2798, 0.5, 0], ["Zn", "8f", 0.25, 0.25, 0.25]]}}, "values": {"formation_energy_eV_per_atom": -0.057, "energy_above_hull_meV_per_atom": 68, "cohesive_energy_eV_per_atom": 3.04, "band_gap_eV": 0.0, "states_at_fermi_level_per_eV_per_atom": 0.36, "unenhanced_sommerfeld_coefficient_mJ_per_K2_per_mol_of_atoms": 0.84, "density_g_per_cm3": 7.72, "volume_Å3_per_atom": 14.2, "magnetic_order": "none", "dimensions_of_bonding": 3, "is_polar": false, "nearest_neighbours_Å": {"Zn–Zn": 2.43, "Cu–Cu": 2.46, "Cu–Zn": 2.49, "Sr–Cu": 3.12}, "neighbours": {"Sr": "12 Cu (4 at 3.12 and 8 at 3.22 Å) and 8 Zn at 3.31 Å", "Cu1": "9 Cu (5 at 2.46 to 2.64 and 4 at 2.99 Å), 4 Zn at 2.67 Å and 1 Sr at 3.12 Å", "Cu2": "4 Zn at 2.49 Å, 6 Cu (2 at 2.56, 2 at 2.64 and 2 at 2.98 Å) and 2 Sr at 3.22 Å [distorted icosahedron]", "Zn": "2 Zn at 2.43 Å, 8 Cu (4 at 2.49 and 4 at 2.67 Å) and 2 Sr at 3.31 Å [icosahedron]"}, "lowest_mixture_of_other_formulas": [{"formula": "SrCu9Zn4", "space_group": "I4/mcm", "share_of_atoms": 0.808, "formation_energy_eV_per_atom": -0.118, "structure_is_from": "Alexandria"}, {"formula": "SrCu2Zn3", "space_group": "Cmcm", "share_of_atoms": 0.115, "formation_energy_eV_per_atom": -0.209, "structure_is_from": "Alexandria"}, {"formula": "Cu3Zn", "space_group": "Pm-3m", "share_of_atoms": 0.077, "formation_energy_eV_per_atom": -0.076, "structure_is_by_analogy": true}], "energy_above_that_mixture_meV_per_atom": 68}, "notes_on_the_results": {"notes": ["DFT reaches this structure both by itself and after a learned potential has taken the relaxation's first steps. No distortion of lower symmetry was looked for, except any that an order of spins or orbitals brings, so the crystal may be unstable against one.", "No lower state came from starting with parallel spins."]}, "run_times": {"relaxation_and_ground_state": ["The learned potential PET-MAD, first guess at the structure, which DFT may not use (13 atoms): 9 s on 4 vCPUs (Intel Xeon).", "r²SCAN single point, 6 runs (13 atoms): from 12 s (160 k-points, light settings) to 28 s (500 k-points) on 4 vCPUs (Intel Xeon), summing to 2.0 min.", "r²SCAN relaxation, 2 runs (13 atoms): 11 s (500 k-points, 4 steps) and 12 s (256 k-points, 6 steps) on 16 vCPUs (Intel Xeon).", "r²SCAN relaxation (13 atoms, 96 k-points, 6 steps): 24 s on 4 vCPUs (Intel Xeon).", "r²SCAN single point with band energies (13 atoms, 256 k-points, bands at 140 k-points): 18 s on 16 vCPUs (Intel Xeon).", "Together these used 21 vCPU-minutes."]}}